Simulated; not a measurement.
{"step": "CH3F* → CH3* + F*", "face": "C49-TiSi₂(021)", "about": "Part of a network of reactions for the thermal atomic layer deposition of TiSi2 on itself. The slab was cut from the crystal at rev-vdW-DF2's lattice (a = 3.537, b = 13.585, c = 3.572 Å), and is 8.6 Å thick, with its lowest 56% of atoms held and Si outermost. In rev-vdW-DF2 it had the lowest surface energy, by only 0.1%, of 34 endings of 9 low-index faces that aren't polar, each in its smallest cell, at chemical potentials midway between those of the film's equilibria with its two neighbouring solids. In rev-vdW-DF2's tests of this slab with Cl, CO and an adatom, a finer k-mesh than the energies' moved an energy of adsorption by up to 0.010 eV (0.7%), a wider cell (where the site was the same) by 0.01 eV (0.8%), and more held layers by 0.04 eV (3.3%), where the percentages are of those energies' mean size. By rev-vdW-DF2's static energies this ending would take up more Si even at the film's Si-poor limit, so a lone fragment here binds to a face that would probably be partly covered. The solid TiSi2 of a cycle's reactions is the usual form, against which this one's static energy is -0.015 eV an atom in rev-vdW-DF2. The film is taken to be this form of the crystal, though it may grow in another, or be amorphous.", "method": "Plane-wave PAW DFT in our DFT code. rev-vdW-DF2 made the structures and vibrations, from starts that learned potentials proposed, and r²SCAN+rVV10, optB88-vdW and RPBE are single points on those structures. optB88-vdW is close kin to rev-vdW-DF2, so their agreement shows little, and RPBE has no dispersion, so it binds large fragments too weakly. A star marks what is adsorbed. Each fragment is alone in its cell on a clean face, where a film that grows is crowded and rough. Energies are electronic, with no zero-point energy unless they say so. The slab is Ti30Si60, with its lowest 50 atoms held, in a cell of 1.36 nm² by 25 Å, with a dipole correction. Its k-mesh is 2×2 shifted for structures and 3×3 for energies, which are extrapolated from a Gaussian smearing of 0.2 eV. Each energy had a search for lower electronic states. rev-vdW-DF2's also tested for a magnet, and the other methods have spin only where it found one. Wavenumbers are with the slab held still, so by the reduced mass the stretch of a bond to one of its atoms is too low, by up to about half where that atom is much the lighter. Reactants and products are each at their lowest found, and apart, from runs that aren't among those timed here. Free molecules and solids were relaxed in rev-vdW-DF2 too, in cells and meshes of their own, and each method has one cutoff for them and the slab. Atoms count as bonded within 1.22 times the sum of their covalent radii plus 0.1 Å, and hollows of different stacking aren't told apart.", "search": "The learned potential PET-MAD began 18 scans and 40 guesses with the bonds half made, and refined the lowest, which it also tried at 24 other places. Another learned potential climbed from 32 copies of the lowest tops. DFT tried 4 of the lowest paths, and a lower one may exist. Moves between sites and conformers are taken to be faster than the step. One calculator jumped between all these structures, which is the likely cause of any warning on its trajectory's energy.", "known_errors": ["Against 15 barriers of small molecules on Ru, Rh, Ir and NiAl, derived from measurements (three are those of functionals that match molecular beams, one of them RPBE), the mean absolute error was 0.41 eV (46% of the mean size) in rev-vdW-DF2, 0.50 (55%) in r²SCAN+rVV10, 0.35 (39%) in optB88-vdW and 0.16 (18%) in RPBE. On average rev-vdW-DF2 put the 7 from the gas 0.56 eV (77%) too low, the 5 splittings on the surface 0.29 eV (31%) too low and the 3 recombinations 0.28 eV (22%) too high. In rev-vdW-DF2, 29 differences between them of over 0.2 eV (0.87 on average) were 58% off, and 86% had the right sign. So rev-vdW-DF2 missed our pass mark (0.2 eV and 25%, with differences under 50% off and 85% right in sign). RPBE met it. Trends between faces are barely tested. No measured case had a halogen, a precursor or a large ligand, or was on Mo or a silicide.", "A random 162 steps were searched again on PET-MAD alone, about three times as hard and from another seed. In rev-vdW-DF2 its top was over 0.1 eV lower (about 14% of a typical barrier) in 24, and that much higher in 11. Only 10 of the lower ones were converged saddles that lead to the products, and those were at most 0.5 eV lower.", "As a test of the program alone, VASP made r²SCAN+rVV10 single points on the same structures for 1099 steps of smaller fragments without spin. Its barriers differed from our DFT code's by a mean 0.004 eV (0.6% of their mean size), and by at most 0.03."], "outcome": "The top is a saddle that was converged on DFT's forces, with a negative curvature along its mode. DFT relaxations from its two sides gave the structures before and after it. Those could stop at 0.05 eV/Å, so either may be a shelf and no true minimum.", "top_above_the_reactants_eV": {"rev-vdW-DF2": 0.84, "r²SCAN+rVV10": 0.8, "optB88-vdW": 0.82, "RPBE": 1.01, "range": "0.21 eV, 24% of their mean size (0.04 eV without RPBE)"}, "top_above_the_free_molecule_eV": {"rev-vdW-DF2": 0.64, "r²SCAN+rVV10": 0.59, "optB88-vdW": 0.58, "RPBE": 1.05, "range": "0.47 eV, 66% of their mean size (0.06 eV without RPBE)", "signs": "agree"}, "reaction_energy_eV": {"rev-vdW-DF2": -2.49, "r²SCAN+rVV10": -2.8, "optB88-vdW": -2.46, "RPBE": -2.06, "range": "0.74 eV, 30% of their mean size (0.34 eV without RPBE)", "signs": "agree"}, "rates": {"about": "By transition-state theory, at kT/h over the highest in free energy of the top and the two sides, with no tunnelling, diffusion or count of equivalent paths. Where two fragments meet, a constant is per site, and is to be multiplied by both coverages. The adsorbate's atoms vibrate harmonically on a rigid slab, with imaginary modes and those under 50 cm⁻¹ raised to that, which understates the entropy of what is loosely bound.", "°C": [200, 300, 400], "forward": {"rev-vdW-DF2_zero_point_change_to_the_top_eV": -0.09, "rev-vdW-DF2_prefactor_over_the_top_at_300_°C_per_s": "1.3e+12", "log10_rate_constant_per_s": {"rev-vdW-DF2": [4.1, 5.5, 6.6], "r²SCAN+rVV10": [4.5, 5.9, 6.9], "optB88-vdW": [4.2, 5.7, 6.7], "RPBE": [2.2, 4.0, 5.3], "range": [2.3, 1.9, 1.6], "range_without_RPBE": [0.4, 0.4, 0.3]}}, "backward": {"rev-vdW-DF2_zero_point_change_to_the_top_eV": -0.03, "rev-vdW-DF2_prefactor_over_the_top_at_300_°C_per_s": "3.5e+14", "log10_rate_constant_per_s": {"rev-vdW-DF2": [-20.7, -14.4, -10.1], "r²SCAN+rVV10": [-23.5, -16.8, -12.1], "optB88-vdW": [-20.2, -14.1, -9.7], "RPBE": [-17.9, -12.2, -8.1], "range": [5.6, 4.6, 4.0], "range_without_RPBE": [3.3, 2.7, 2.4]}}, "from_the_gas": {"about": "Of an ideal gas that is trapped at every collision, and then either leaves or takes this step, on 15 sites a nm².", "collisions_per_site_and_s_at_10_Pa": [14000.0, 13000.0, 12000.0], "log10_chance_per_collision": {"rev-vdW-DF2": [-8.3, -7.0, -6.0], "r²SCAN+rVV10": [-7.7, -6.5, -5.6], "optB88-vdW": [-7.7, -6.5, -5.6], "RPBE": [-12.7, -10.6, -9.1], "range": [5.0, 4.1, 3.5], "range_without_RPBE": [0.6, 0.5, 0.4]}}}, "in_rev-vdW-DF2": {"apart": {"CH3F*": "no bond to the slab", "CH3*": "C to 1 Si; H to 1 Ti", "F*": "F to 1 Si and 1 Ti"}, "along_the_path": {"before": {"eV_against_the_top_on_the_structures_mesh": -0.82, "parting_C1–F5_Å": 1.41, "bonded": "no bond to the slab"}, "top": {"eV_against_the_top_on_the_structures_mesh": 0.0, "parting_C1–F5_Å": 1.83, "bonded": "F to 1 Si"}, "after": {"eV_against_the_top_on_the_structures_mesh": -2.89, "parting_C1–F5_Å": 4.27, "bonded": "C to 1 Si; F to 1 Si and 1 Ti"}}, "at_the_top": {"bonds_to_the_slab_Å": {"F5–Si(s)": [1.79]}, "own_bonds_Å": {"C1–H2": 1.09, "C1–H3": 1.09, "C1–H4": 1.09}, "bader_charge_e": -0.4, "bader_charges_e": {"C1": 0.12, "H2": 0.08, "H3": 0.08, "H4": 0.09, "F5": -0.76}, "work_function_eV": {"clean": 4.95, "with_it": 4.36}, "moment_of_the_cell_μB": 0.34, "largest_move_of_a_slab_atom_Å": 0.22, "wavenumbers_cm-1": "368i 10 56 63 121 134 341 753 758 1068 1375 1375 3025 3192 3202", "structure_Å": "C1 0.00 0.00 2.77; H2 0.39 -1.00 2.62; H3 -1.06 0.16 2.61; H4 0.51 0.64 3.49; F5 0.67 0.80 1.27; Si(s) 0.34 0.43 -0.45"}}, "notes": ["No barrier was sought between the gas and its adsorbed state."], "run_times": ["a search for a fragment's poses with the learned potential PET-MAD (95 atoms): 215 s on 16 vCPUs (AMD EPYC).", "a search for a step's saddles with the learned potential PET-MAD (95 atoms): 1,448 s on 16 vCPUs (AMD EPYC).", "rev-vdW-DF2 search for a saddle and its ends in our DFT code, with the learned potential PET-MAD choosing the steps, 2 runs (95 atoms): 1,234 to 1,668 s each on 16 vCPUs (AMD EPYC, Intel Xeon).", "rev-vdW-DF2 relaxation of a slab in our DFT code (90 atoms): 52 s on 16 vCPUs (Intel Xeon).", "rev-vdW-DF2 single point on a slab in our DFT code, with a search for lower electronic states, 3 runs (90 to 95 atoms): 31 to 362 s each on 16 vCPUs (AMD EPYC, Intel Xeon).", "r²SCAN+rVV10 single point on a slab in our DFT code, with a search for lower electronic states, 2 runs (90 to 95 atoms): 119 to 994 s each on 16 vCPUs (AMD EPYC, Intel Xeon).", "optB88-vdW single point on a slab in our DFT code, with a search for lower electronic states, 2 runs (90 to 95 atoms): 33 to 259 s each on 16 vCPUs (AMD EPYC).", "RPBE single point on a slab in our DFT code, with a search for lower electronic states, 2 runs (90 to 95 atoms): 44 to 344 s each on 16 vCPUs (AMD EPYC, Intel Xeon).", "searches for saddles and their ends with a learned potential, and not DFT (95 atoms): 29 s on one shared H100.", "rev-vdW-DF2 force constants of an adsorbate by finite differences in our DFT code (95 atoms): 493 s on 16 vCPUs (AMD EPYC)."]}